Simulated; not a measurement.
{"film": "amorphous In–Zn oxide (In:Zn = 1:1)", "defect": "one added H", "method": "Plane-wave PAW DFT in VASP 6.6.1, with the potentials In_d, Ga_d_GW, Zn, O and H, at 450 eV, in a periodic amorphous cell of about 72 metal atoms, made self-consistent at the one k-point (¼, ¼, ¼). Each run begins with a rough one in PBEsol, which in a charged cell gives a BRMIX warning, as it starts from neutral atoms. Every run is a single point at a structure that r²SCAN relaxed in our DFT code, in a cell that a learned potential had quenched. A defect's structure is a minimum from a search about one site. It needn't be the lowest there, nor its charge the stable one. The cell has one defect for about 100 O, and a uniform background cancels any charge. Its O are matched to the perfect film's by the least movement, which also names any vacant site, and a distance from the defect is from the nearest of that site and its H. The O K edge is the absorption of X-rays by one O's 1s electron, in the dipole approximation, as the mean of three polarisations. The cell is made self-consistent, without spin, with a whole 1s electron or half of one taken from that O and from the cell, in the meta-GGA r²SCAN or LAK. With that density held, the empty levels are found at four special k-points. A line's energy is its level, plus the cost in total energy of the whole hole in the same functional, plus one constant for each method, which puts crystalline ZnO's highest peak at 537.6 eV, the median of seven published spectra, which span 1.1 eV. Lines are Gaussians, 1 eV wide at half height, and there are no vibrations or excitations of a second electron. Everything is for 528 to 548 eV. The edge is where the cross-section first reaches 0.25 Mb, the mean energy is weighted by it, and a peak is a maximum that stands out by 3% of the highest. An initial-state shift is the depth of r²SCAN's 1s level with no hole, less the mean in the perfect cell. For that, the levels of the half of the atoms that lie furthest from the defect are aligned with the perfect cell's. The O is the hydroxyl's, or at a vacancy the one within 4 Å whose level the vacancy changes most, up or down. It's compared with the O at the same site of the perfect film. A film's spectrum would be the mean over all its O. The initial-state shifts aren't corrected for the charged defect's periodic images or background. In, Ga and Zn count as bonded to O within 2.65, 2.35 and 2.5 Å, and to H within 2.45, 2.2 and 2.25, and H to O within 1.3.", "film's_making": "The film is modelled by 7 cubic, periodic and stoichiometric cells of 162 atoms, with no surface and no hydrogen of their own. A learned potential cooled each from a melt, at 10 K/ps from 1,900 to 700 K, at no pressure. 5 more of this film's cells were dropped for beginning to crystallise. r²SCAN relaxed the cells to zero pressure, though a cube keeps a shear stress of about 1 GPa, and aged them: it put a vacancy (neutral, and +2) or a proton at each O, or a hydride beside each metal atom, relaxed, undid that and relaxed again, and kept any form that was over 0.04 eV lower with no O–O or metal–metal bond. A wider search can still find lower ones. A sputtered or ALD film isn't made so, and its structure may differ.", "known_errors": "At three sites in r²SCAN with a whole hole, a 3×3×3 mesh in place of the four k-points changed the cross-section by 1% on average, and moved the edge and peaks by at most 0.1 eV, though a faint peak can come or go. No larger cell was tried, and no second code has repeated a spectrum.", "lab_check": "Six measured peaks of crystalline β-Ga₂O₃, In₂O₃ and Mg(OH)₂ were compared with our nearest ones. On the scale that we had fixed beforehand, from the highest peaks of ZnO and MgO, r²SCAN's with a whole hole were 1.0 eV off on average, or 30% of the peaks' spacing, which misses our bar of 15%. That matched different peaks of MgO, so after seeing the spectra we set the scale here on ZnO alone. On it the miss is 0.5 eV (15%) with a whole hole in either functional, which is no fresh test. Half a hole does as well on the oxides, but gives no separate first peak in the hydroxide. The heights weren't checked, and we found no measured spectrum of a film like these or of a defect.", "series": "O K edges: added H atoms in amorphous In–Zn oxide (In:Zn = 1:1)", "cell": {"name": "cell 2, site 75", "atoms_with_no_defect": "In36 Zn36 O90", "side_Å": 12.77, "film's_density_g/cm³": 6.32}, "charge": "+1", "hydrogen_is": "a hydroxyl", "atoms_within_4_Å_of_the_defect_or_described_below,_by_their_numbers_in_this_cell,_xyz_in_Å": "H 162: 0.00 0.00 0.00; O 113: -0.43 -0.74 0.46; Zn 61: -0.47 2.21 -0.28; O 92: 1.34 1.92 0.28; O 112: -0.64 1.19 -2.00; Zn 64: 2.44 0.36 -0.04; In 17: -0.53 -2.31 -1.07; Zn 46: 0.83 0.10 -2.74; In 20: 0.80 -0.90 2.61; In 18: -2.46 0.35 1.57; O 75: 2.56 -0.87 1.44; O 119: -1.79 2.34 1.10; O 131: 0.87 -1.82 -2.46; Zn 54: -2.47 0.43 -1.97; O 87: 2.57 0.30 -1.96; O 90: -1.07 0.04 3.11; O 114: -2.41 -1.58 -1.82; Zn 45: 1.62 2.29 2.13; O 73: -3.48 0.74 -0.32; O 91: 1.65 -3.52 -0.02; O 83: -0.25 -2.80 2.71; Zn 55: 2.55 -2.41 -1.75; O 115: -1.71 -3.59 0.17", "O": "atom 113", "is": "a hydroxyl's O", "neighbours_(and_how_many_O_each_metal_has)": "In at 2.19 Å (5 O), In at 2.48 Å (6 O), In at 2.56 Å (6 O); H at 0.969 Å", "from_the_defect_Å": 0.97, "in_the_perfect_film": "In at 2.11 Å (5 O), In at 2.30 Å (6 O), In at 2.31 Å (6 O), Zn at 2.45 Å (5 O)", "moved_from_there_Å": 0.28, "initial-state_shift_in_r²SCAN_eV": 1.02, "of_which_the_change_from_the_perfect_film_eV": 1.18, "absorption_in_the_perfect_film": {"cross-section_in_Mb_at_every_0.5_eV_from_528_eV": {"r²SCAN, whole hole": "0.00 0.00 0.00 0.02 0.06 0.17 0.34 0.52 0.69 0.83 0.97 0.94 0.74 0.59 0.49 0.56 0.72 0.85 0.91 0.91 0.86 0.70 0.53 0.40 0.32 0.28 0.24 0.23 0.23 0.22 0.21 0.21 0.21 0.21 0.23 0.27 0.33 0.37 0.39 0.41 0.42", "r²SCAN, half a hole": "0.00 0.00 0.01 0.04 0.11 0.23 0.40 0.57 0.74 0.95 1.15 1.02 0.77 0.60 0.60 0.74 0.89 1.02 1.13 1.18 1.11 0.95 0.72 0.55 0.43 0.35 0.32 0.31 0.28 0.26 0.25 0.24 0.23 0.23 0.26 0.32 0.36 0.39 0.41 0.43 0.44", "LAK, whole hole": "0.00 0.00 0.00 0.02 0.08 0.19 0.34 0.51 0.66 0.80 0.94 0.95 0.76 0.60 0.50 0.55 0.69 0.81 0.88 0.88 0.83 0.68 0.51 0.39 0.31 0.27 0.23 0.22 0.23 0.22 0.21 0.21 0.21 0.22 0.23 0.27 0.33 0.37 0.39 0.40 0.42"}, "peaks_in_eV_(and_Mb)": {"r²SCAN, whole hole": "533.2 (0.99), 537.3 (0.92)", "r²SCAN, half a hole": "533.0 (1.16), 537.5 (1.18)", "LAK, whole hole": "533.3 (0.98), 537.3 (0.89)"}, "edge_eV": {"r²SCAN, whole hole": 530.75, "r²SCAN, half a hole": 530.56, "LAK, whole hole": 530.72}, "mean_energy_eV": {"r²SCAN, whole hole": 537.58, "r²SCAN, half a hole": 537.55, "LAK, whole hole": 537.58}}, "absorption_with_the_defect": {"cross-section_in_Mb_at_every_0.5_eV_from_528_eV": {"r²SCAN, whole hole": "0.00 0.00 0.00 0.00 0.00 0.00 0.00 0.02 0.07 0.19 0.42 0.75 1.08 1.31 1.38 1.18 0.77 0.49 0.44 0.55 0.73 0.83 0.77 0.68 0.59 0.50 0.47 0.43 0.40 0.41 0.43 0.46 0.43 0.36 0.33 0.34 0.34 0.32 0.35 0.41 0.43", "r²SCAN, half a hole": "0.00 0.00 0.00 0.00 0.00 0.00 0.01 0.02 0.07 0.17 0.34 0.56 0.81 1.11 1.30 1.18 0.87 0.63 0.61 0.74 0.95 1.02 0.98 0.88 0.74 0.65 0.58 0.52 0.48 0.46 0.52 0.56 0.49 0.44 0.44 0.43 0.39 0.39 0.43 0.44 0.45", "LAK, whole hole": "0.00 0.00 0.00 0.00 0.00 0.00 0.00 0.01 0.07 0.17 0.37 0.69 1.03 1.31 1.42 1.30 0.91 0.55 0.42 0.47 0.63 0.78 0.78 0.69 0.62 0.52 0.46 0.43 0.39 0.39 0.41 0.43 0.44 0.38 0.32 0.32 0.33 0.31 0.32 0.39 0.42"}, "peaks_in_eV_(and_Mb)": {"r²SCAN, whole hole": "534.9 (1.38), 538.5 (0.83), 543.6 (0.46)", "r²SCAN, half a hole": "535.0 (1.30), 538.4 (1.02), 543.4 (0.56)", "LAK, whole hole": "535.0 (1.42), 538.7 (0.80), 543.8 (0.45)"}, "edge_eV": {"r²SCAN, whole hole": 532.67, "r²SCAN, half a hole": 532.76, "LAK, whole hole": 532.73}, "mean_energy_eV": {"r²SCAN, whole hole": 538.77, "r²SCAN, half a hole": 539.21, "LAK, whole hole": 538.74}}, "change_from_the_perfect_film_eV": {"edge": {"r²SCAN, whole hole": 1.92, "r²SCAN, half a hole": 2.2, "LAK, whole hole": 2.01}, "mean energy": {"r²SCAN, whole hole": 1.19, "r²SCAN, half a hole": 1.65, "LAK, whole hole": 1.16}}, "run_times": ["r²SCAN ground state, with core levels and field gradients, in VASP, 2 runs (162 to 163 atoms): 831 to 1,083 s each on 16 vCPUs (AMD EPYC).", "r²SCAN single point with a core hole, and its absorption at that density, in VASP, 2 runs (162 to 163 atoms): 1,594 to 1,877 s each on 16 vCPUs (Intel Xeon).", "r²SCAN single point with half a core hole, and its absorption at that density, in VASP, 2 runs (162 to 163 atoms): 1,440 to 1,987 s each on 16 vCPUs (AMD EPYC, Intel Xeon).", "LAK single point with a core hole, and its absorption at that density, in VASP, 2 runs (162 to 163 atoms): 1,608 to 1,814 s each on 16 vCPUs (Intel Xeon).", "LAK ground state, with core levels and field gradients, in VASP, 2 runs (162 to 163 atoms): 742 to 833 s each on 16 vCPUs (AMD EPYC)."]}